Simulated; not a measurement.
{"formula": "SnO", "space_group": "P4/nmm", "property": "electron–phonon coupling and superconductivity", "method": {"name": "An attempt at harmonic phonons and their coupling to the electrons by linear response in PBEsol, with spin–orbit coupling, and then at the isotropic Eliashberg equations, with an assumed μ* of 0.13, the conventional value (arXiv:cond-mat/9604124), which we take at the phonons' root mean square energy", "program": "dft", "known_error": "In our tests on 11 heavy superconductors it gave 0.4 to 3.4 times the measured transition temperatures, and typically 0.8 times. Those runs had passed the checks that this one failed."}, "notes": ["The second relaxation and the linear response have no dispersion forces.", "The second relaxation has no spin–orbit coupling.", "It's in PBEsol since the DFT code's linear response in r²SCAN doesn't take spin–orbit coupling."], "caution": "Some of these results are doubtful; see the notes after them.", "structure": {"origin_choice": 2, "cell": {"a": 3.794, "c": 4.768}, "sites": [["Sn", "2c", 0.25, 0.25, 0.2403], ["O", "2a", 0.75, 0.25, 0]], "relaxed_in": "r²SCAN+rVV10", "starting_structure": "a measured one from the Crystallography Open Database"}, "values": {"electron_phonon_coupling_lambda": null, "superconducting_temperature_K": null}, "ground_state": {"method": "r²SCAN+rVV10", "program": "dft", "energy_above_hull_meV_per_atom": 39, "magnetic_order": "none"}, "notes_on_the_results": {"notes": ["No value is given. It is a semimetal or a poor metal, with a plasma energy of 0.6 eV in PBEsol, whose few carriers depend too much on the functional and the mesh.", "The run for the linear response has 3.8 times as many states at the Fermi level as the ground state's, so its coupling could be that of another state. Relaxed again, its volume is 0.2% larger. λ isn't converged: on half as many points along each axis of the mesh for the Fermi surface, it differs by 80%. The run's numbers follow all the same. They may be far off.", "The DFT code relaxed the crystal again in PBEsol, where its volume is 0.2% larger. Linear response gave its harmonic phonons and their coupling to the electrons, with spin–orbit coupling, on a mesh that stands for a supercell 14 Å wide. The electrons' smearing of 0.4 eV, with which the phonons were calculated, can hide a weak charge-density wave.", "Coupling: λ = 0.46, with 0.08 states per eV per atom at PBEsol's Fermi level. The phonons that couple have a logarithmic mean of 17.5 meV and a root mean square of 31.2 meV, so λ⟨ω²⟩ = 445 meV². That product goes inversely as the mass of the atoms that move, so it compares the strength of scattering only between crystals of like masses. The highest phonon is 62.9 meV.", "Phonons under 33.7 meV give half of λ. By wavevector, the 1% of the zone that couples most strongly gives half. The three lowest of the 12 branches give 39%. By the atoms that move, Sn gives 0.19 and O gives 0.27.", "Transition: the isotropic Eliashberg equations give 0.60 K with an assumed repulsion of μ* = 0.13 at the phonons' root mean square energy, 1.2 K with 0.10 and 0.25 K with 0.16. McMillan's formula gives 0.92 K, and Allen and Dynes's 0.94 K.", "The anisotropic equations, which let the gap vary over the Fermi surface as it can in a clean crystal, and follow the density of states away from the Fermi level, give 0.69 K. At a quarter of that temperature, the middle 90% of the states at the Fermi level have gaps of 0.084 to 0.144 meV, a spread of 61% of their mean. With a transition under 1 K, that spread is unsure, and isn't among the values.", "The coupling makes the electrons 1 + λ = 1.46 times as heavy, and with that their heat capacity over the temperature is γ = 0.53 mJ/(mol K²) per formula unit. The bands alone give a plasma energy of E = 0.6 eV and a Fermi speed of v = 0.16 × 10⁶ m/s, in the mean over directions. Without defects, the London penetration depth is then ħc√(1 + λ)/E = 423 nm. Mitrović's fit gives a superconducting gap of Δ = 0.0909 meV for the isotropic transition, and so a coherence length of ħv/(πΔ(1 + λ)) = 260 nm.", "With an eighth of the points on the mesh for the Fermi surface, λ comes out 80% higher, and the transition 10.3 K higher. That is usually mostly the coarser mesh's own error, and no error bar. The density of states on the mesh for the Fermi surface is 74% above the converged one, so λ is probably about as much too high. A narrower mesh of phonons, which stands for a supercell 11 Å wide, gave no numbers. The usual correction of the interpolated phonons, from the Fermi surface's mesh, couldn't be had, so they are interpolated plainly, which can put λ a fifth or more off.", "The Fermi level lies on a narrow peak, where the density of states is 26% above its mean over about 0.2 eV either way. The smeared phonons don't feel that peak, and scattering would wash it out, so λ may be too high.", "The remaining notes are on the crystal's structure and ground state.", "Only estimates put some other structures of this formula higher, so one may still be lower. They rest partly on a stored DFT result in the DFT code's r²SCAN+rVV10, and partly on structures that a learned potential relaxed, and DFT didn't.", "The ground state's bands, in r²SCAN+rVV10, touch or overlap only slightly, and that functional can close a real gap."]}, "run_times": {"this_property": ["PBEsol single point (4 atoms, 150 k-points): 1 s on 4 vCPUs (AMD EPYC).", "PBEsol relaxation, 3 runs (4 atoms): from 6 s (256 k-points, 7 steps) to 24 s (3,042 k-points, 5 steps) on 4 vCPUs (AMD EPYC), summing to 39 s.", "PBEsol+SOC DFPT electron–phonon coupling with its ground state, Boltzmann resistivity and Eliashberg equations, stopped early after an imaginary phonon (4 atoms, 9×9×9 k-mesh, 3×3×3 q-mesh): 8.4 min on 60 vCPUs (AMD EPYC).", "PBEsol+SOC DFPT electron–phonon coupling with its ground state, Boltzmann resistivity and Eliashberg equations (4 atoms, 256 k-points, 32-point q-mesh, 10,976-point fine k- and q-mesh): 8.0 min on 60 vCPUs (AMD EPYC).", "Together these used 17 vCPU-hours."]}}